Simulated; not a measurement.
{"formula": "W2B", "space_group": "I4/mcm", "property": "barrier to an atom's migration", "of": {"atom": "W", "mechanism": "interstitial", "path": "the easiest"}, "method": {"name": "a search for hops in the learned potential PET-MAD, which gave no path to be calculated in r²SCAN", "program": "UPET 0.3.1 and ASE 3.30", "known_error": "For self-interstitials in our tests, plain r²SCAN was within 0.06 eV of the measured barrier in four pure metals, and 0.8 eV above it in platinum."}, "notes": ["The search ran in the learned potential PET-MAD, in a supercell of 48 atoms that repeats every 9.2 Å, with the crystal's lattice held. The interstitial and its saddles were then relaxed again in a cell of 288 atoms (15.7 Å), whose energies are given.", "Within one search, any second potential only recalculates the energies, with no atom moved, and its figures aren't given here.", "The values leave out spin–orbit coupling."], "caution": "Some of these results are doubtful; see the notes after them.", "values": {"barrier_eV": null}, "structure": {"cell": {"a": 5.561, "c": 4.758}, "sites": [["W", "8h", 0.1699, 0.6699, 0], ["B", "4a", 0, 0, 0.25]], "relaxed_in": "r²SCAN", "starting_structure": "a measured one from the Crystallography Open Database"}, "ground_state": {"method": "r²SCAN", "program": "dft", "energy_above_hull_meV_per_atom": 0, "magnetic_order": "none"}, "notes_on_the_results": {"notes": ["No barrier is given, since in the learned potential PET-MAD the extra W takes a site of B and pushes that atom out, which would then move on in its place.", "In PET-MAD the perfect supercell is slightly unstable: relaxed from small random shifts, its atoms end up to 0.18 Å from their sites, and its energy falls by 3.2 meV per atom, or 0.16 eV in all. The hops are those of the distorted supercell, with one of each kind standing for the rest.", "The interstitial can rest in several forms. The lowest turned up only along one of the paths, and is at (0.50, 0.50, 0.25), with 3 B at 2.16 to 2.41 Å and 8 W at 2.50 to 2.64 Å (1 atom of B has moved 2.2 Å). Form A, which is 0.95 eV higher, is at (0.00, 0.00, 0.00), with 2 B at 2.09 Å and 4 W at 2.48 Å (2 atoms of B have moved up to 1.1 Å).", "Energies are counted from the interstitial's lowest form. The lowest hops are one in which 2 atoms move together, by 2.06 and 2.06 Å, with its saddle at 2.20 eV; one of 2.38 Å along c, at 3.06 eV. Of 3 candidate hops, 2 were followed to a saddle.", "As the potential relaxes them, without DFT, the hops that it followed to a saddle cross the crystal in the ab plane at 2.20 eV, which fails a check and may be far off. That figure doesn't count as a value. Every barrier, place, length and energy here, but the perfect crystal's, comes from structures that the learned potential relaxed and DFT didn't."]}, "run_times": {"this_property": ["The learned potential PET-MAD, relaxations and nudged elastic bands for an interstitial's hops (49 atoms, at least 2 paths, minima and saddles relaxed again with 289 atoms): 15 min on 16 vCPUs (AMD EPYC)."]}}